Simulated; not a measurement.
{"formula": "Y5O4(SeO3)2Cl3", "space_group": "C2/m", "property": "electric field gradients and quadrupole couplings", "method": {"name": "r²SCAN", "program": "dft", "known_error": "In our tests on 74 crystals, 83 quadrupole couplings of various elements lay typically 10% from the measured ones, and within 25% four times in five, though small ones can be far off."}, "notes": ["The gradients are for atoms at rest. Vzz is the tensor's principal value of largest size. A coupling is the size of eQVzz/h, for the isotope's tabulated quadrupole moment Q (Stone, IAEA, INDC(NDS)-0833, 2021). A site's number counts its element's sites in the structure's order.", "The remaining notes are on the crystal's structure and ground state.", "The gap in r²SCAN is typically 20 to 30% too narrow, by our tests."], "caution": "Some of these results are doubtful; see the notes after them.", "values": {"sites": {"Y1": {"Vzz_1e21_V_per_m2": 10.4, "asymmetry": 0.96}, "Y2": {"Vzz_1e21_V_per_m2": -5.41, "asymmetry": 0.93}, "Y3": {"Vzz_1e21_V_per_m2": -6.62, "asymmetry": 0.06}, "Se": {"Vzz_1e21_V_per_m2": -36.7, "asymmetry": 0.1}, "Cl1": {"Vzz_1e21_V_per_m2": 6.31, "asymmetry": 0.08, "Vzz_axis": "towards a neighbouring Y", "isotope": "35Cl", "quadrupole_coupling_size_MHz": 12.5, "highest_NQR_line_MHz": 6.24}, "Cl2": {"Vzz_1e21_V_per_m2": -2.23, "asymmetry": 0.16, "Vzz_axis": "at 62° to its shortest bond (to Y)", "isotope": "35Cl", "quadrupole_coupling_size_MHz": 4.4, "highest_NQR_line_MHz": 2.21}, "O1": {"Vzz_1e21_V_per_m2": 13.7, "asymmetry": 0.1, "isotope": "17O", "quadrupole_coupling_size_MHz": 8.48, "highest_NQR_line_MHz": 2.54}, "O2": {"Vzz_1e21_V_per_m2": 13.2, "asymmetry": 0.06, "isotope": "17O", "quadrupole_coupling_size_MHz": 8.18, "highest_NQR_line_MHz": 2.45}, "O3": {"Vzz_1e21_V_per_m2": -1.49, "asymmetry": 0.4, "isotope": "17O", "quadrupole_coupling_size_MHz": 0.925, "highest_NQR_line_MHz": 0.269}}}, "structure": {"cell": {"a": 12.089, "b": 5.452, "c": 9.798, "beta": 90.8}, "sites": [["Y", "2a", 0, 0, 0], ["Y", "4i", 0.2868, 0, 0.8971], ["Y", "4i", 0.4029, 0, 0.2341], ["Se", "4i", 0.0939, 0, 0.317], ["Cl", "2d", 0, 0.5, 0.5], ["Cl", "4i", 0.1637, 0, 0.6509], ["O", "4i", 0.2285, 0, 0.2885], ["O", "8j", 0.0584, 0.2376, 0.205], ["O", "8j", 0.1435, 0.2544, 0.9407]], "relaxed_in": "r²SCAN", "starting_structure": "a guess, made by putting other elements into another crystal's structure, and relaxing or resizing it with learned potentials"}, "ground_state": {"method": "r²SCAN", "program": "dft", "energy_above_hull_meV_per_atom": 5, "magnetic_order": "none"}, "notes_on_the_results": {"notes": ["By Löwdin's projections, Cl1's p orbital along the axis of Vzz holds 1.78 electrons, and the two across it 1.91 each on average; Cl2's p orbital along the axis of Vzz holds 1.88 electrons, and the two across it 1.83 each on average. These counts move charge from anions to cations, so they compare only between sites with like neighbours, and to about 0.03 electron. In our tests an imbalance of under 0.2 electron followed the gradient poorly.", "Where the asymmetry is near 1, Vzz's sign and axis say little."]}, "run_times": {"this_property": ["r²SCAN single point with electric field gradients (20 atoms, 108 k-points): 11 s on 16 vCPUs (Intel Xeon).", "r²SCAN single point (20 atoms, 108 k-points): 14 s on 16 vCPUs (Intel Xeon).", "Together these used 6.7 vCPU-minutes."]}}